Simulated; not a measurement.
{"material": "amorphous SiO₂/largely crystalline HfO₂ with an oxide layer of 75% Sr and 25% Y", "family": "dipole layers between amorphous silica and largely crystalline hafnia", "design": {"dopant": "Y", "codopant": "Sr", "share": 75}, "added_cations_1e14_per_cm2": {"Sr": 5.44, "Y": 1.81}, "method": "Learned potentials made this structure. NEP89 quenched the two films, and PET-MAD relaxed them, and then, with every mass set to 25 u, melted the middle of the stack at 5000 K, held it at 3200 K for 4.5 ps, cooled it to 1400 K in 9 ps and then to 100 K, and relaxed it. r²SCAN at 500 eV (PAW, Γ point, dipole correction) then relaxed it for up to 12 steps, towards 0.12 eV/Å. Atoms tagged 0 stayed where the potentials put them, and those tagged 2 moved as one body. The undoped stacks' and crystalline oxides' values were calculated beforehand in the DFT code, with the same PAW files. A threshold shift is the vacuum step of a blank, which is the same stack with a layer of HfO₂, less this stack's.", "check_against_measurements": "This method missed its check: for six elements, differences between mean shifts were 0.32 V off, where 0.25 was allowed and predicting no change gives 0.44. That supports a large change's direction, and not its size. The other quantities are unchecked. Measured with Sr alone, in other stacks: the most negative of five caps of unknown dose (Kirsch et al., Applied Physics Letters, 2008), whose shifts were 0.25 to 0.6 V in size (Sivasubramani et al., VLSI Symposium 2007). Measured with Y alone, in other stacks: −0.14 V for 0.1 nm of its oxide, and −0.22 V for 0.7 nm (Zheng et al., IEEE Transactions on Electron Devices, 2022).", "limits": "There is no silicon channel, gate metal or fixed charge, and the layer was put at the interface by hand. The potentials have no explicit long-range electrostatics. PET-MAD's energies favour large dipoles more than r²SCAN's do, so it probably exaggerates differences between layers. The slab's free faces can set its gap. The melt's height is fixed by an assumed volume for each oxide, which the added thickness mostly repeats.", "note": "This is one small glass. Its step scatters from glass to glass by 0.6 to 1.2 V, depending on the layer, so only the mean of many is a prediction. A state's shares are as the DFT code divides it among the atoms, and another division would give other shares.", "zero_of_the_shifts": "The blank only adds HfO₂ to HfO₂, which should shift nothing, yet its vacuum step lies 0.26 ± 0.05 V from that of the stack with no layer, for an unknown cause. So the zero of these shifts is unsure by about that much, and those from the blank were mostly more negative than the measured ones.", "threshold_shift_of_all_cells_V": {"mean": -1.021, "standard_error": 0.069, "cells": 126, "mean_from_the_stack_with_no_layer": -0.76}, "r2SCAN": {"vacuum_step_hafnia_less_silica_eV": 0.189, "slab_gap_eV": 3.711, "highest_filled_state_shares": {"O": 0.95, "Si": 0.0, "Hf": 0.04, "Sr": 0.0, "Y": 0.0}, "lowest_empty_state_shares": {"O": 0.69, "Si": 0.24, "Hf": 0.01, "Sr": 0.06, "Y": 0.0}, "threshold_shift_V": -1.651, "largest_force_left_eV_per_angstrom": 0.292, "dopants": {"Sr": {"effective_coordination_number": 5.4, "oxygen_bond_angstrom": 2.538, "share_of_its_oxygens_on_Si": 0.68, "share_of_its_oxygens_on_Hf": 0.46}, "Y": {"effective_coordination_number": 5.89, "oxygen_bond_angstrom": 2.269, "share_of_its_oxygens_on_Si": 0.38, "share_of_its_oxygens_on_Hf": 0.77}}, "Si_O_Si_bridges": 41, "oxygens_on_one_Si": 14, "O_O_bonds": 0}, "structure_from_the_learned_potentials": {"cell_angstrom": [10.5, 10.5, 29.0], "elements": "O Si O O O O O O O O O O O Si Si Si O O Si Si O O O O Si Si O Si Si O Si O Si O O O O Si O Si Si O O O Si O O O O O Si O O O O O O O Si O Si O Si O O Si Si Si Si O O O Hf O O Hf Hf O O O O O O O O O O O O Hf O O O Hf O Hf O O O O O O Hf O Hf O O Hf Hf Hf O O Hf O O O Hf Hf O O O O Hf O Hf Hf O Hf O Hf O Hf O O Hf Hf O O O Hf O O O Hf O Sr Sr O Sr O Y Sr O Y Sr O O O O O Sr", "tags": "01100111000100001100110111110001100100111000001010010110000111100011001111121122222111212221111211212221112211212222112211212122112221122211121211111111111111111", "positions_angstrom": [[9.02, 7.674, 6.067], [1.435, 9.117, 13.999], [3.632, 5.48, 10.185], [6.569, 7.898, 8.677], [5.704, 0.952, 7.718], [3.65, 7.871, 10.929], [4.985, 9.27, 12.445], [6.691, 0.957, 12.416], [7.184, 9.766, 6.129], [5.627, 4.313, 5.501], [6.888, 3.154, 7.385], [0.862, 3.798, 12.057], [9.786, 10.264, 6.026], [10.114, 6.482, 6.405], [3.222, 9.884, 6.347], [6.782, 3.162, 5.757], [2.423, 7.968, 14.549], [4.654, 5.986, 12.748], [4.653, 4.762, 6.766], [9.652, 3.538, 6.041], [5.898, 6.29, 10.495], [1.113, 6.206, 10.673], [3.261, 10.345, 7.899], [5.377, 2.503, 9.783], [9.11, 7.479, 14.236], [2.231, 5.808, 9.505], [2.144, 9.798, 10.168], [2.452, 7.257, 16.052], [9.175, 4.836, 8.663], [6.327, 1.685, 5.267], [5.993, 0.391, 6.194], [6.851, 9.869, 10.348], [3.402, 9.408, 11.483], [0.166, 2.249, 5.9], [3.303, 5.57, 6.342], [3.16, 2.919, 15.447], [5.41, 5.811, 7.732], [2.508, 6.942, 6.759], [4.402, 0.336, 10.902], [4.021, 2.015, 10.616], [7.689, 8.758, 9.475], [2.224, 7.022, 8.351], [3.272, 8.268, 6.266], [9.987, 6.098, 7.997], [8.67, 9.215, 6.557], [1.891, 0.118, 5.726], [8.592, 7.884, 10.435], [4.352, 3.371, 7.603], [6.047, 1.924, 14.764], [10.084, 5.055, 5.594], [0.534, 0.724, 6.429], [9.601, 4.496, 10.186], [1.067, 7.062, 6.047], [2.241, 9.555, 12.613], [9.587, 5.986, 13.848], [8.748, 9.251, 8.179], [8.274, 3.358, 5.185], [9.363, 3.619, 7.624], [5.638, 2.512, 8.192], [2.735, 1.765, 9.625], [5.926, 10.332, 11.608], [7.695, 7.73, 13.477], [0.657, 4.527, 10.719], [4.597, 10.316, 5.627], [0.81, 0.624, 8.058], [6.348, 6.304, 8.932], [7.132, 2.15, 13.524], [4.431, 6.449, 11.245], [2.168, 0.381, 8.948], [7.698, 5.417, 8.927], [10.366, 8.608, 13.808], [1.523, 4.35, 9.268], [7.766, 8.259, 17.441], [6.765, 9.621, 16.106], [4.135, 8.081, 19.93], [2.025, 0.789, 23.382], [0.253, 2.89, 18.07], [6.181, 7.127, 17.805], [3.774, 7.188, 23.814], [3.774, 9.995, 23.754], [7.273, 9.997, 23.762], [7.276, 1.938, 23.812], [3.774, 4.745, 23.76], [9.123, 9.644, 18.022], [7.066, 2.208, 19.99], [7.106, 8.293, 20.102], [9.014, 4.792, 21.806], [4.013, 5.445, 18.686], [9.023, 7.513, 21.998], [9.023, 0.791, 23.384], [5.523, 10.04, 21.801], [1.839, 4.195, 17.894], [0.809, 6.362, 19.561], [0.311, 8.076, 18.534], [9.059, 7.013, 18.475], [2.025, 6.04, 23.386], [5.308, 4.798, 15.721], [8.785, 7.763, 15.814], [9.013, 10.04, 21.8], [3.74, 7.951, 16.765], [7.272, 4.748, 23.768], [5.523, 4.792, 21.805], [5.525, 0.79, 23.386], [6.016, 0.107, 18.549], [5.857, 6.835, 19.767], [0.328, 2.219, 16.146], [3.774, 1.936, 23.812], [0.275, 3.376, 22.286], [9.325, 5.385, 19.684], [2.288, 4.933, 19.683], [2.022, 4.787, 21.804], [1.036, 7.455, 16.756], [3.776, 8.625, 22.283], [2.025, 2.261, 21.995], [5.524, 7.513, 22.001], [2.022, 10.036, 21.799], [3.742, 4.418, 16.904], [8.114, 0.76, 19.043], [0.272, 9.995, 23.752], [0.275, 7.188, 23.812], [0.292, 9.017, 20.257], [9.296, 4.276, 18.035], [0.275, 8.625, 22.282], [9.987, 1.425, 19.244], [7.274, 3.381, 22.289], [5.048, 1.866, 19.636], [7.276, 7.189, 23.815], [3.775, 3.376, 22.286], [0.4, 3.808, 20.111], [5.933, 0.895, 16.573], [0.276, 1.936, 23.811], [9.023, 6.042, 23.389], [5.527, 2.263, 22.0], [7.295, 5.338, 19.72], [3.952, 9.305, 18.359], [5.525, 6.041, 23.39], [9.024, 2.264, 21.998], [0.273, 4.746, 23.757], [1.976, 9.394, 18.315], [2.296, 1.292, 16.19], [3.675, 3.29, 20.219], [2.024, 7.51, 21.997], [5.064, 2.662, 17.759], [7.274, 8.63, 22.286], [4.011, 0.227, 16.584], [6.998, 4.237, 17.495], [5.431, 7.796, 14.673], [6.731, 3.62, 12.946], [0.026, 3.822, 14.284], [1.343, 10.423, 14.955], [4.668, 3.85, 13.798], [9.318, 0.262, 15.543], [2.736, 5.698, 15.73], [1.466, 0.387, 19.854], [7.847, 5.754, 12.058], [3.88, 2.749, 11.986], [3.709, 0.406, 19.691], [1.934, 1.632, 18.072], [8.651, 2.011, 13.977], [7.824, 1.606, 17.269], [0.251, 8.283, 9.785]]}, "structure_after_r2SCAN": {"cell_angstrom": [10.5, 10.5, 29.0], "elements": "O Si O O O O O O O O O O O Si Si Si O O Si Si O O O O Si Si O Si Si O Si O Si O O O O Si O Si Si O O O Si O O O O O Si O O O O O O O Si O Si O Si O O Si Si Si Si O O O Hf O O Hf Hf O O O O O O O O O O O O Hf O O O Hf O Hf O O O O O O Hf O Hf O O Hf Hf Hf O O Hf O O O Hf Hf O O O O Hf O Hf Hf O Hf O Hf O Hf O O Hf Hf O O O Hf O O O Hf O Sr Sr O Sr O Y Sr O Y Sr O O O O O Sr", "tags": "01100111000100001100110111110001100100111000001010010110000111100011001111121122222111212221111211212221112211212222112211212122112221122211121211111111111111111", "positions_angstrom": [[9.02, 7.674, 6.067], [1.538, 8.947, 13.875], [3.591, 5.502, 10.187], [6.569, 7.898, 8.677], [5.704, 0.952, 7.718], [3.696, 7.89, 10.871], [5.053, 9.301, 12.372], [6.774, 1.001, 12.297], [7.184, 9.766, 6.129], [5.627, 4.313, 5.501], [6.888, 3.154, 7.385], [0.957, 3.73, 11.974], [9.786, 10.264, 6.026], [10.114, 6.482, 6.405], [3.222, 9.884, 6.347], [6.782, 3.162, 5.757], [2.332, 7.582, 14.089], [4.669, 6.02, 12.708], [4.653, 4.762, 6.766], [9.652, 3.538, 6.041], [5.902, 6.262, 10.484], [1.09, 6.186, 10.702], [3.261, 10.345, 7.899], [5.401, 2.527, 9.779], [9.175, 7.452, 14.152], [2.19, 5.862, 9.498], [2.189, 9.8, 10.162], [2.53, 6.815, 15.548], [9.175, 4.836, 8.663], [6.327, 1.685, 5.267], [5.993, 0.391, 6.194], [6.96, 9.843, 10.323], [3.501, 9.428, 11.409], [0.166, 2.249, 5.9], [3.303, 5.57, 6.342], [3.519, 2.686, 15.224], [5.41, 5.811, 7.732], [2.508, 6.942, 6.759], [4.476, 0.342, 10.816], [4.043, 2.01, 10.578], [7.768, 8.712, 9.427], [2.224, 7.022, 8.351], [3.272, 8.268, 6.266], [9.987, 6.098, 7.997], [8.67, 9.215, 6.557], [1.891, 0.118, 5.726], [8.65, 7.797, 10.369], [4.352, 3.371, 7.603], [6.316, 2.041, 14.627], [10.084, 5.055, 5.594], [0.534, 0.724, 6.429], [9.607, 4.452, 10.176], [1.067, 7.062, 6.047], [2.305, 9.541, 12.533], [9.731, 6.002, 13.712], [8.748, 9.251, 8.179], [8.274, 3.358, 5.185], [9.363, 3.619, 7.624], [5.638, 2.512, 8.192], [2.75, 1.768, 9.607], [6.01, 10.345, 11.534], [7.813, 7.682, 13.31], [0.675, 4.496, 10.673], [4.597, 10.316, 5.627], [0.81, 0.624, 8.058], [6.348, 6.304, 8.932], [7.298, 2.246, 13.316], [4.437, 6.458, 11.206], [2.168, 0.381, 8.948], [7.698, 5.417, 8.927], [10.426, 8.615, 13.561], [1.518, 4.391, 9.222], [7.818, 8.469, 17.434], [7.108, 9.67, 15.73], [4.175, 7.947, 19.55], [2.254, 0.699, 22.862], [0.598, 2.895, 17.692], [5.946, 7.64, 17.471], [4.003, 7.098, 23.294], [4.003, 9.905, 23.234], [7.502, 9.907, 23.242], [7.505, 1.848, 23.293], [4.004, 4.656, 23.24], [9.401, 9.716, 17.68], [7.362, 2.302, 19.593], [7.303, 8.169, 19.59], [9.244, 4.702, 21.286], [4.302, 5.412, 18.389], [9.252, 7.424, 21.478], [9.253, 0.702, 22.864], [5.752, 9.95, 21.281], [2.109, 4.269, 17.489], [0.951, 6.378, 19.077], [0.453, 8.088, 17.961], [9.19, 7.089, 18.127], [2.254, 5.95, 22.867], [5.506, 4.844, 15.557], [8.906, 7.791, 15.699], [9.243, 9.951, 21.28], [3.748, 7.627, 16.231], [7.502, 4.658, 23.248], [5.753, 4.702, 21.285], [5.755, 0.701, 22.866], [6.612, 0.037, 18.218], [5.925, 6.695, 19.34], [0.689, 2.105, 15.808], [4.003, 1.846, 23.292], [0.504, 3.287, 21.766], [9.502, 5.394, 19.178], [2.44, 5.069, 19.269], [2.251, 4.698, 21.284], [1.174, 7.011, 16.364], [4.005, 8.536, 21.763], [2.254, 2.171, 21.475], [5.754, 7.423, 21.481], [2.251, 9.947, 21.279], [4.051, 4.16, 16.705], [8.502, 0.881, 18.72], [0.501, 9.906, 23.232], [0.504, 7.098, 23.292], [0.602, 8.927, 19.727], [9.653, 4.309, 17.513], [0.504, 8.535, 21.762], [10.419, 1.424, 18.874], [7.504, 3.292, 21.769], [5.332, 1.712, 19.289], [7.505, 7.1, 23.295], [4.004, 3.287, 21.766], [0.641, 3.846, 19.637], [6.245, 0.846, 16.278], [0.505, 1.847, 23.291], [9.252, 5.952, 22.87], [5.756, 2.174, 21.48], [7.447, 5.346, 19.021], [4.143, 8.977, 17.803], [5.755, 5.951, 22.87], [9.254, 2.175, 21.478], [0.502, 4.656, 23.237], [2.169, 9.366, 17.653], [2.596, 1.09, 15.945], [3.953, 3.123, 19.722], [2.254, 7.421, 21.477], [5.372, 2.558, 17.418], [7.503, 8.54, 21.766], [4.376, 0.002, 16.244], [7.386, 4.014, 16.899], [5.696, 7.713, 14.615], [6.779, 3.668, 12.717], [0.539, 4.052, 14.264], [1.522, 10.134, 14.93], [4.727, 3.908, 13.636], [9.517, 0.311, 15.211], [2.898, 5.273, 15.177], [1.831, 0.276, 19.349], [7.959, 5.68, 11.926], [3.884, 2.714, 11.957], [4.084, 0.175, 19.073], [2.355, 1.718, 17.74], [8.836, 2.134, 13.69], [8.19, 1.667, 16.913], [0.261, 8.438, 11.039]]}, "run_times": ["melt and quench of 2 cells with the learned potential PET-MAD, 64 runs (161 atoms): 2,506 to 7,075 s each on 4 vCPUs (AMD EPYC, Intel Xeon).", "r²SCAN relaxation, 128 runs (161 atoms): 135 to 1,122 s each on 16 vCPUs (AMD EPYC, Intel Xeon).", "HSE06 single point, 4 runs (161 atoms): 545 to 1,214 s each on 16 vCPUs (AMD EPYC, Intel Xeon)."]}